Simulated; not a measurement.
{"formula": "MoS1.5Te0.5", "space_group": "P6_3/mmc", "property": "random alloy", "of": {"alloy": "Mo(S1-xTex)2", "x": 0.25}, "method": {"name": "r²SCAN+rVV10 on a special quasirandom cell of 90 atoms, at 0 K and without the entropy of mixing; the gap is HSE06's without spin–orbit coupling, self-consistent on one k-point, plus what a dense mesh adds in the end members, and with degenerate band edges averaged", "program": "The DFT code, and icet 4.0 for the arrangement", "known_error": "In our tests on 150 semiconductors to which it gave 1 to 4 eV, HSE06 missed the measured gap by 0.3 eV on average, and was up to about 1 eV too narrow in ionic ones; in 15 alloys, mostly of tetrahedral semiconductors, its bowing was 0.2 eV off on average."}, "notes": ["The distances are means over each shared site's 3 nearest atoms.", "The formation energy is relative to bcc Mo, orthorhombic S₈ and trigonal Te.", "Coordinates of k are in the reciprocal axes of the conventional cell."], "values": {"band_gap_eV": 1.43, "band_gap_with_spin_orbit_eV": 1.42, "gap_type": "indirect", "valence_top_at": "Γ", "conduction_bottom_at": "near k = (0.18, 0.18, 0)", "least_direct_gap_at_the_points_calculated_eV": 2.51, "bowing_at_this_x_eV": 0.02, "end_members_gaps_in_this_structure_eV": {"MoS2": 1.47, "MoTe2": 1.24}, "mixing_energy_meV_per_atom": 22.5, "interaction_parameter_eV_per_shared_site": 0.18, "formation_energy_eV_per_atom": -0.798, "density_g_per_cm3": 5.64, "volume_Å3_per_atom": 20.4, "volume_above_vegards_law_percent": 3.0, "mean_nearest_neighbour_distances_Å": {"Mo–S": 2.41, "Mo–Te": 2.71}}, "structure": {"cell": {"a": 3.252, "c": 13.365}, "sites": [["Mo", "2c", "1/3", "2/3", 0.25], [{"S": 0.75, "Te": 0.25}, "4f", "1/3", "2/3", 0.6287]], "relaxed_in": "r²SCAN+rVV10", "starting_structure": "one between the relaxed MoS2 and MoTe2, both begun in the structure of MoS2, which is a measured one from the Crystallography Open Database"}, "ground_state": {"method": "r²SCAN+rVV10", "program": "dft", "energy_above_hull_meV_per_atom": 23}, "notes_on_the_results": {"notes": ["The structure is the supercell's average, in MoS2's symmetry, and the atoms lie up to 0.44 Å from its sites. A learned potential took the relaxation's first steps, and DFT finished it.", "Another structure of this formula, one from the Materials Project in space group P3m1, lies 33 meV per atom above the crystal."]}, "run_times": {"this_property": ["r²SCAN+rVV10 single point, 5 runs (6 atoms): from 6 s (432 k-points) to 21 s (120 k-points) on 4 vCPUs, summing to 68 s.", "r²SCAN+rVV10 relaxation, 5 runs (6 atoms): from 13 s (432 k-points, 4 steps) to 36 s (98 k-points, 10 steps) on 4 vCPUs, summing to 2.0 min.", "r²SCAN+rVV10 relaxation (90 atoms, 2×2×2 k-mesh, 6 steps): 14 min on 16 vCPUs (AMD EPYC).", "r²SCAN+rVV10 single point with band energies, 7 runs (6 atoms): from 4 s (98 k-points, bands at 21 k-points) to 14 s (15 k-points, bands at 4 k-points) on 4 vCPUs, summing to 54 s.", "r²SCAN+rVV10 single point with band energies (90 atoms, 1 k-point, bands at 5 k-points): 2.5 min on 16 vCPUs (AMD EPYC).", "The learned potential PET-MAD, first guess at the structure, which DFT may not use (6 atoms): 13 s on 4 vCPUs (AMD EPYC).", "The learned potential PET-MAD, relaxations of the shaken end members, with the choice of their supercell (90 atoms): 44 s on 4 vCPUs (AMD EPYC).", "HSE06 single point with band energies, 4 runs (6 atoms, bands at 4 k-points): from 20 s (15 k-points) to 60 s (128 k-points) on 16 vCPUs, summing to 3.0 min.", "icet and the learned potential PET-MAD, search for a special quasirandom structure, and its relaxation to start DFT from (90 atoms): 1.9 min on 4 vCPUs (AMD EPYC).", "r²SCAN+rVV10+SOC single point with band energies, 2 runs (6 atoms, 15 k-points, bands at 4 k-points): 30 to 56 s each on 4 vCPUs (Intel Xeon).", "HSE06 single point with unfolded bands (90 atoms, 1 k-point, bands at 3 k-points): 18 min on 16 vCPUs (AMD EPYC).", "Together these used 10 vCPU-hours.", "Its runs, timed or not, include those on its pure end members."]}}